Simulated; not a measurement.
{"film": "amorphous In–Sn oxide (In:Sn = 5:1)", "defect": "one added H", "series": "Added H atoms in amorphous In–Sn oxide (In:Sn = 5:1), from site to site", "method": "Plane-wave PAW DFT in our DFT code, at the one k-point (¼, ¼, ¼) and at the film's own fixed lattice. r²SCAN found the structures, with the middle of a smooth cutoff at 330 eV in the searches and then at 540 eV. HSE06, DD-PBE0 and HISS are single points at those structures, at 510 eV. DD-PBE0 has 1/ε∞ = 0.242 of exact exchange, by the film's calculated ε∞, and HISS is a double range-separated hybrid. An even number of electrons was relaxed without spin, and then tested for a lower magnetic state in r²SCAN, but in the hybrids only at saddles with a narrow gap. \"HSE06, relaxed\" is no single point, but has each structure converged again in HSE06. At each charge DFT relaxed starting structures about the site, and for a full shell that stayed there a learned potential proposed more. The lowest form at the site was taken, which needn't be the lowest in the cell. Where hops were searched, it then settled, step by step, into any lower minimum that it reaches with its electrons kept, either over less than 0.2 eV or, if that minimum is no hop away, by a way no higher than its lowest hop. Values are for the settled form unless they say otherwise. H was searched throughout one sphere, of radius 3.5 Å about an O, so its forms lie at different places. At +1 it's a hydroxyl. At −1 it was searched as H⁻ on metal, and separately as a hydroxyl beside two electrons that metals trap within 4.2 Å of the H, and a level takes the lower of those in each method unless it says otherwise. That second search mostly began by drawing two metals together as the O between them made way, or by making room for a lone pair on any Sn, Sb or Ge. It had no learned potential, hops or settling, so how fast its form arises is unknown, and charge 0 wasn't started from it. A hop moves an O or H by over 1.5 Å to another site, or changes what an H is bonded to. It keeps any trapped electrons at every minimum and saddle on its way, and in r²SCAN has a barrier back of at least 0.15 eV. Its barrier is r²SCAN's highest saddle over the start, with no zero-point energy or correction for images. Where it has several, those within 0.1 eV of that one were tested too, and some lower ones, as where its prefactor is large. Its rate adds the waiting time over any of them that lengthens the wait by a quarter or more in some method. An untested one may still be the slowest. A rate is along that one way, and counts no time in any minimum but the start. A hop's end may fall further. A single hop may be undone, so these aren't the activation energies of diffusion. Climbing-image nudged elastic bands (NEBs) ran towards the likeliest neighbouring minima. A saddle was sought at each hump, and any that converged was relaxed down both sides, until saddles, or NEBs with no hump, joined the two ends, or a few rounds had run. The lowest hops found are given, with each sort of end in turn. Rates are from harmonic transition-state theory with quantum modes and no thermal expansion, times Skodje and Truhlar's tunnelling factor for a parabolic barrier. A prefactor is one saddle's rate divided by exp(−barrier/kT), so it includes the zero-point energy, which the barrier leaves out. Every method's rate has r²SCAN's prefactor, in which any other mode within 15 cm⁻¹ of zero counts as 15. The modes are the whole cell's, at the lower cutoff. Structures and charges are r²SCAN's. A metal counts as bonded to O and to H within 2.65 and 2.45 Å for In and 2.6 and 2.35 Å for Sn. A bond to O is broken or made if it passes that by 0.15 Å on both sides. Coordinates are in Å from the O, the vacant site, the H or the middle of two H.", "film's_making": "The film is modelled by 6 cubic and periodic cells of 155 atoms, with no surface and no hydrogen of their own. They're fully oxidised (In at +3, Sn at +4), so no cation dopes them, and they have no carriers. A learned potential cooled each from a melt, at 30 K/ps from 1,900 to 700 K, at no pressure. Its cations began mixed at random, and cells so small can't show whether they would separate. 3 more of this film's cells were dropped for beginning to crystallise. r²SCAN relaxed the cells to zero pressure, though a cube keeps a shear stress, mostly of 1 to 2 GPa, and aged them: it put a vacancy (neutral, and +2) or a proton at each O, or a hydride beside each metal atom, relaxed, undid that and relaxed again, and kept forms that were over 0.04 eV lower with no O–O or metal–metal bond. A wider search can still find lower ones. A sputtered or ALD film isn't made so, and its structure may differ.", "known_errors": "A random sample of defects was repeated, across some tens of amorphous oxides of In or Sn with various other cations. At the same structures, 55 r²SCAN barriers differed in VASP by 0.04 eV (root mean square; 5% of their mean). Against the RPA at the same structures, 227 barriers differed by 14% of their mean in r²SCAN, 8% in HSE06, 7% in DD-PBE0 and 18% in HISS (root mean squares). On average r²SCAN's were 7% lower, and HISS's 7% higher. The following tests are of the same methods in amorphous In–Ga–Zn oxides, and not in this film. At 34 sites r²SCAN's search was repeated with twice the effort and another seed. Of their 50 lowest barriers, 37 stayed within 0.05 eV. The rest moved by a median of 24%, and three several-fold, mostly as the defect began in another form. At the full cutoff and with opposite finite differences, 12 hops' r²SCAN prefactors moved by 0.08 of a decade (root mean square; 20%), but the harmonic approximation itself wasn't tested. Converged again in cells eight times as large, in r²SCAN at the lower cutoff, 61 barriers moved by 0.10 eV (root mean square; 12% of their mean), and most where the defect rearranges the film widely. Nine more had saddles whose filled level lay over r²SCAN's conduction edge or within 0.3 eV of it, and at least four of those ionised. Even with their electrons kept at the defect, the nine fell by 25% on average (17% in HSE06 at those structures), and two by over 75%. ", "lab_check": "Nothing that this method gives for defects in this film has been checked against measurements. Against six measured amorphous oxides with Sn or Mg, HSE06's gaps were on average 31% too narrow, and HISS's and DD-PBE0's 12 and 15% off (root mean squares). What follows is of the same method in oxides of In, Ga and Zn alone. We found no measurement of single hops in a film, or of H⁻'s, so only H⁺'s long-range diffusion was tested. For H⁺ in crystalline In₂O₃, HSE06's diffusivity at 450 °C was 6 times the measured one, within our bar of 30 times, but its activation energy was 44% (0.21 eV) too high, which misses our bar of 25%. In amorphous InGaZnO₄, HSE06's diffusivity (a geometric mean of eight cells) was off from four measured ones by a factor of 12 (from the logarithms' root mean square), within the bar of 30, being about 12 times too low at 100 °C and 19 times too high at 400. Its activation energy was 54% (0.44 eV) over the slope through those four, which misses the bar of 25%, and the other methods' were 46 to 68% over. The search was widened after the first comparison, in which HSE06 had a factor of 14 and 61%. The four are from one study, by way of a later paper's figure, of films rich in H whose ratio we took to be 1:1:1, and don't lie on one line: deuterium's slope up to 200 °C is 0.89 eV, and H's from 300 °C is 1.29. In crystalline ZnO, where we set no bar as measured slopes disagree, HSE06's diffusivity at 300 °C was about 85 times two measured ones, which traps may lower. Models of films' anneals and transistors' drift that were built on like calculations have missed their tests against measurements.", "cell": {"atoms": "In50 Sn10 O95", "side_Å": 12.69, "film's_density_g/cm³": 6.92}, "site": "cell 3, site 132, an O that was chosen at random, apart from its cell's others", "charges": [{"charge": "+1", "start": {"hydrogen_is": "a hydroxyl", "hydrogen": [{"nearest_O_Å": 0.971, "next_O_Å": 2.17, "between_those_O_Å": 2.91, "nearest_O's_metals": "In at 2.10 Å (5 O), In at 2.33 Å (6 O)", "Bader_charge_e": 0.58}]}, "search": "15 relaxations at neighbouring places, 25 NEBs and 36 saddles", "hops": [{"hop": "the proton moves to another O", "saddles_on_the_way": 1, "H_moves_Å": [1.54], "film's_change": {"furthest_move": "In by 0.71 Å", "move_over_0.5_Å": "2 In", "bonds_broken": "2 In–O", "bonds_made": "2 In–O"}, "saddle": {"its_unstable_mode_moves_most": "H", "hydrogen": [{"nearest_O_Å": 1.232, "next_O_Å": 1.26, "between_those_O_Å": 2.43, "nearest_O's_metals": "In at 2.09 Å (5 O), In at 2.17 Å (5 O), In at 2.56 Å (6 O)", "Bader_charge_e": 0.6}], "atoms_within_3.5_Å_of_the_moving_H_xyz": "H 0.00 0.00 0.00; O -0.76 0.92 -0.29; O 0.68 -1.04 -0.24; In -0.96 -1.28 -1.57; O 1.80 1.68 0.97; In 0.66 2.55 -0.51; O 0.16 -1.57 2.45; In 2.92 0.46 -0.51; O -2.40 -1.84 -0.08; O 1.76 1.55 -1.93; Sn 1.54 -2.46 1.11; In -2.68 1.59 0.20; In 1.64 0.30 2.73; O -2.45 0.34 2.04; O 2.80 -0.86 1.40; In -2.04 -1.78 2.12", "imaginary_wavenumber_cm⁻¹": 1233}, "end": {"hydrogen_is": "a hydroxyl", "hydrogen": [{"nearest_O_Å": 0.973, "next_O_Å": 2.15, "between_those_O_Å": 2.77, "nearest_O's_metals": "Sn at 2.13 Å (6 O), In at 2.18 Å (6 O)", "Bader_charge_e": 0.58}]}, "end_over_the_start_eV": {"r²SCAN": 0.23, "HSE06": 0.14, "DD-PBE0": 0.15, "HISS": 0.05, "HSE06, relaxed": 0.13}, "barrier_eV": {"r²SCAN": 0.76, "HSE06": 0.74, "DD-PBE0": 0.75, "HISS": 0.79, "HSE06, relaxed": 0.74}, "barrier's_range_across_methods": {"eV": 0.05, "percent_of_their_mean": 6}, "zero-point_change_eV": -0.12, "rates": {"100 °C": {"prefactor_THz": 570.0, "log10_of_the_rate_per_second": {"r²SCAN": 4.5, "HSE06": 4.7, "DD-PBE0": 4.6, "HISS": 4.1, "HSE06, relaxed": 4.7}, "range_in_decades": 0.6, "H's_rate_over_D's": 7.3}, "250 °C": {"prefactor_THz": 110.0, "log10_of_the_rate_per_second": {"r²SCAN": 6.7, "HSE06": 6.9, "DD-PBE0": 6.8, "HISS": 6.5, "HSE06, relaxed": 6.9}, "range_in_decades": 0.4, "H's_rate_over_D's": 3.6}, "400 °C": {"prefactor_THz": 51.0, "log10_of_the_rate_per_second": {"r²SCAN": 8.0, "HSE06": 8.1, "DD-PBE0": 8.1, "HISS": 7.8, "HSE06, relaxed": 8.2}, "range_in_decades": 0.3, "H's_rate_over_D's": 2.7}}}, {"hop": "the proton moves to another O", "saddles_on_the_way": 2, "H_moves_Å": [3.05], "film's_change": {"furthest_move": "In by 0.68 Å", "move_over_0.5_Å": "1 In", "bonds_broken": "1 In–O", "bonds_made": "1 In–O"}, "saddle": {"its_unstable_mode_moves_most": "H", "hydrogen": [{"nearest_O_Å": 1.194, "next_O_Å": 1.29, "between_those_O_Å": 2.47, "nearest_O's_metals": "In at 2.16 Å (5 O), In at 2.21 Å (5 O), In at 2.27 Å (6 O)", "Bader_charge_e": 0.6}], "atoms_within_3.5_Å_of_the_moving_H_xyz": "H 0.00 0.00 0.00; O 1.10 0.25 -0.40; O -1.07 -0.19 0.70; In 0.81 1.89 0.98; In -1.13 -2.27 0.03; In 2.34 -0.93 1.08; O -0.74 2.64 -0.29; In -1.79 1.18 -1.89; O -2.01 -1.04 -1.75; O 0.78 -2.57 0.98; O 1.41 0.51 2.44; In 1.82 0.67 -2.44; O -0.13 0.60 -3.11; In -2.88 0.48 1.53; O 0.14 -2.87 -1.64", "imaginary_wavenumber_cm⁻¹": 1077}, "end": {"hydrogen_is": "a hydroxyl", "hydrogen": [{"nearest_O_Å": 0.984, "next_O_Å": 2.02, "between_those_O_Å": 2.96, "nearest_O's_metals": "In at 2.22 Å (5 O), In at 2.24 Å (5 O), In at 2.32 Å (6 O)", "Bader_charge_e": 0.59}]}, "end_over_the_start_eV": {"r²SCAN": 0.44, "HSE06": 0.38, "DD-PBE0": 0.38, "HISS": 0.33, "HSE06, relaxed": 0.37}, "barrier_eV": {"r²SCAN": 0.93, "HSE06": 1.0, "DD-PBE0": 1.0, "HISS": 1.12, "HSE06, relaxed": 0.99}, "barrier's_range_across_methods": {"eV": 0.2, "percent_of_their_mean": 19}, "zero-point_change_eV": -0.14, "rates": {"100 °C": {"prefactor_THz": 630.0, "log10_of_the_rate_per_second": {"r²SCAN": 2.3, "HSE06": 1.3, "DD-PBE0": 1.3, "HISS": -0.4, "HSE06, relaxed": 1.4}, "range_in_decades": 2.6, "H's_rate_over_D's": 5.9}, "250 °C": {"prefactor_THz": 130.0, "log10_of_the_rate_per_second": {"r²SCAN": 5.2, "HSE06": 4.5, "DD-PBE0": 4.5, "HISS": 3.3, "HSE06, relaxed": 4.6}, "range_in_decades": 1.9, "H's_rate_over_D's": 3.4}, "400 °C": {"prefactor_THz": 64.0, "log10_of_the_rate_per_second": {"r²SCAN": 6.9, "HSE06": 6.3, "DD-PBE0": 6.3, "HISS": 5.4, "HSE06, relaxed": 6.4}, "range_in_decades": 1.5, "H's_rate_over_D's": 2.6}}}, {"hop": "the proton moves to another O", "saddles_on_the_way": 4, "at_the_highest": "H turns on its O", "H_moves_Å": [3.97], "film's_change": {"furthest_move": "In by 0.66 Å", "move_over_0.5_Å": "1 In", "bonds_broken": "1 In–O", "bonds_made": "1 In–O"}, "saddle": {"its_unstable_mode_moves_most": "H", "hydrogen": [{"nearest_O_Å": 0.961, "next_O_Å": 1.99, "between_those_O_Å": 2.61, "nearest_O's_metals": "Sn at 2.00 Å (6 O), In at 2.17 Å (6 O)", "Bader_charge_e": 0.59}], "atoms_within_3.5_Å_of_the_moving_H_xyz": "H 0.00 0.00 0.00; O -0.04 0.35 -0.89; O -0.08 1.21 1.57; O 1.79 -1.36 0.86; In 0.43 -0.67 2.30; Sn -1.83 0.26 -1.78; Sn 1.40 2.23 0.79; In 1.51 -0.16 -2.32; O 2.50 1.16 -0.74; O -1.70 -1.22 2.01; O -2.95 0.54 0.01; O 1.28 -2.34 -1.92; O -2.35 -1.72 -1.54; O -0.52 -0.54 -3.22; In -2.36 1.04 2.08", "imaginary_wavenumber_cm⁻¹": 468}, "end": {"hydrogen_is": "a hydroxyl", "hydrogen": [{"nearest_O_Å": 1.003, "next_O_Å": 1.54, "between_those_O_Å": 2.49, "nearest_O's_metals": "Sn at 2.02 Å (6 O), In at 2.27 Å (6 O), In at 2.52 Å (5 O)", "Bader_charge_e": 0.61}]}, "end_over_the_start_eV": {"r²SCAN": 0.64, "HSE06": 0.55, "DD-PBE0": 0.56, "HISS": 0.49, "HSE06, relaxed": 0.54}, "barrier_eV": {"r²SCAN": 0.96, "HSE06": 0.89, "DD-PBE0": 0.89, "HISS": 0.81, "HSE06, relaxed": 0.87}, "barrier's_range_across_methods": {"eV": 0.15, "percent_of_their_mean": 17}, "zero-point_change_eV": -0.01, "other_saddles_that_slow_it": [{"over_r²SCAN's_highest_eV": {"r²SCAN": 0.0, "HSE06": 0.04, "DD-PBE0": 0.04, "HISS": 0.15}, "imaginary_wavenumber_cm⁻¹": 259, "zero-point_change_eV": -0.08, "prefactor_THz": {"100 °C": 83.0, "250 °C": 39.0, "400 °C": 26.0}}], "rates": {"100 °C": {"prefactor_THz": 27.0, "log10_of_the_rate_per_second": {"r²SCAN": 0.4, "HSE06": 1.1, "DD-PBE0": 1.0, "HISS": 1.0, "HSE06, relaxed": 1.4}, "range_in_decades": 1.0, "H's_rate_over_D's": 1.7}, "250 °C": {"prefactor_THz": 28.0, "log10_of_the_rate_per_second": {"r²SCAN": 4.0, "HSE06": 4.5, "DD-PBE0": 4.4, "HISS": 4.4, "HSE06, relaxed": 4.6}, "range_in_decades": 0.7, "H's_rate_over_D's": 1.6}, "400 °C": {"prefactor_THz": 29.0, "log10_of_the_rate_per_second": {"r²SCAN": 6.0, "HSE06": 6.3, "DD-PBE0": 6.3, "HISS": 6.2, "HSE06, relaxed": 6.4}, "range_in_decades": 0.5, "H's_rate_over_D's": 1.6}}, "notes": ["Its rates, and H's over D's (in r²SCAN), count the other saddle given too, while the barrier and the prefactor beside them are those of r²SCAN's highest alone. A height over it is from single points at both saddles, as the search left them, with spin tested only at a narrow gap. Relaxed HSE06 takes HSE06's."]}]}, {"charge": "−1", "start": {"hydrogen_is": "H on metal", "hydrogen": [{"nearest_O_Å": 2.559, "its_metals": "In at 1.87 Å (5 O), In at 1.94 Å (5 O)", "Bader_charge_e": -0.48}]}, "search": "22 relaxations at neighbouring places, 11 NEBs and 18 saddles", "ionising": "It can give electrons to the conduction band, as it becomes a hydroxyl. In r²SCAN the lowest such way found has its top 1.09 eV over the start. That is only an upper bound, and has no rate, since the band lies well over its true edge at this k-point. That way is lower than any hop that was found at this charge, so in r²SCAN it would probably ionise first.", "hops": [{"hop": "H moves among the metals", "saddles_on_the_way": 1, "H_moves_Å": [3.89], "film's_change": {"furthest_move": "O by 0.47 Å", "bonds_made": "2 In–O"}, "saddle": {"its_unstable_mode_moves_most": "H", "hydrogen": [{"nearest_O_Å": 2.078, "its_metals": "In at 1.70 Å (4 O)", "Bader_charge_e": -0.25}], "atoms_within_3.5_Å_of_the_moving_H_xyz": "H 0.00 0.00 0.00; In -1.16 1.16 -0.47; O -0.99 -0.42 1.77; O 0.90 0.74 -1.90; In 0.80 -1.40 -1.95; O -0.70 -2.43 -0.65; In -0.45 -2.40 1.58; O -3.19 0.78 0.24; In 2.34 2.07 -1.14; O 2.63 -1.83 -0.95; O 1.71 -2.17 1.90; O 3.23 1.04 0.46; O -1.50 1.99 -2.38; O -1.42 3.19 0.03; Sn -0.26 0.29 3.47", "imaginary_wavenumber_cm⁻¹": 336}, "end": {"hydrogen_is": "H on metal", "hydrogen": [{"nearest_O_Å": 2.257, "its_metals": "In at 1.87 Å (5 O), In at 2.00 Å (5 O)", "Bader_charge_e": -0.45}]}, "end_over_the_start_eV": {"r²SCAN": 0.87, "HSE06": 0.89, "DD-PBE0": 0.89, "HISS": 0.98, "HSE06, relaxed": 0.89}, "barrier_eV": {"r²SCAN": 2.05, "HSE06": 1.99, "DD-PBE0": 1.99, "HISS": 2.07, "HSE06, relaxed": 1.95}, "barrier's_range_across_methods": {"eV": 0.12, "percent_of_their_mean": 6}, "zero-point_change_eV": -0.02, "rates": {"100 °C": {"prefactor_THz": 290.0, "log10_of_the_rate_per_second": {"HSE06": -12.4, "DD-PBE0": -12.4, "HISS": -13.5, "HSE06, relaxed": -11.9}, "range_in_decades": 1.6, "H's_rate_over_D's": 1.4}, "250 °C": {"prefactor_THz": 300.0, "log10_of_the_rate_per_second": {"HSE06": -4.6, "DD-PBE0": -4.7, "HISS": -5.4, "HSE06, relaxed": -4.3}, "range_in_decades": 1.2, "H's_rate_over_D's": 1.4}, "400 °C": {"prefactor_THz": 310.0, "log10_of_the_rate_per_second": {"HSE06": -0.4, "DD-PBE0": -0.4, "HISS": -1.0, "HSE06, relaxed": -0.1}, "range_in_decades": 0.9, "H's_rate_over_D's": 1.3}}, "notes": ["At the saddle, in r²SCAN, the highest filled level lies over the conduction edge or within 0.3 eV of it, so in a larger cell the band may take its electrons."]}]}], "note_on_the_runs": "A run of rough relaxations has up to four, with the time of all and the steps of the longest.", "run_times": ["rough r²SCAN relaxations of a search, in our DFT code, 10 runs (156 atoms): 177 to 1,274 s each on 4 vCPUs (AMD EPYC, Intel Xeon).", "rough r²SCAN bands, with their saddles and descents, in our DFT code, 36 runs (156 atoms): 224 to 5,542 s each on 4 vCPUs (AMD EPYC, Intel Xeon).", "r²SCAN saddle search and single point, in our DFT code, 5 runs (156 atoms): 219 to 473 s each on 8 vCPUs (AMD EPYC, Intel Xeon).", "single points in HSE06, DD-PBE0, HISS, with the search for lower states, in our DFT code, 8 runs (156 atoms): 35 to 59 s each on one H100.", "HSE06 saddle search and single point, in our DFT code, 4 runs (156 atoms): 28 to 39 s each on one H100.", "r²SCAN relaxation and single point, in our DFT code, 4 runs (156 atoms): 150 to 238 s each on 8 vCPUs (AMD EPYC, AMD EPYC 9755).", "HSE06 relaxation and single point, in our DFT code, 4 runs (156 atoms): 20 to 27 s each on one H100.", "the whole cell's rough r²SCAN force constants, by finite differences, in our DFT code, 7 runs (156 atoms): 139 to 178 s each on one H100.", "single points in r²SCAN, HSE06, DD-PBE0, HISS, with the search for lower states, in our DFT code, 2 runs (156 atoms): 39 to 43 s each on one H100."]}